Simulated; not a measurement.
{"formula": "BaMo2(PO4)3", "space_group": "R-3c", "property": "magnetic ground state among collinear orders", "method": {"name": "r²SCAN", "program": "dft", "known_error": "On oxides and halides that come out as metals without a U in our tests, it told rightly whether a magnet has a net moment or is an antiferromagnet in 25 of 44, and gave moments to 32 of 38 that have no magnetic order. Its competing phases and elements may have used any of our builds. Put on one zero, their energies agreed within 0.13 meV per atom in nine of ten, but about one magnetic run in fifty ended in another state."}, "notes": ["The moments are spins alone, and a site's is that within a sphere whose radius is about 0.4 of its atom's shortest bond. That holds only a third to three quarters of a 4d or 5d ion's spin.", "The polarisation is averaged over about 0.1 eV.", "Without a U, r²SCAN can turn an insulating oxide or halide with moments into a metal.", "r²SCAN can give a metal moments that are too large, or that the real one lacks, and can choose the wrong order."], "caution": "Some of these results are doubtful; see the notes after them.", "values": {"magnetic_order": "ferromagnetic", "kind_of_order_is_decided_in_this_method": false, "net_moment_μB_per_formula_unit": 5.0, "magnetisation_T": 0.23, "site_moments_μB": {"Mo": 1.4}, "spin_polarisation_at_fermi_level_percent": 100, "whole_band_gap_of_the_insulating_spin_eV": 4.36, "list_of_orders": [{"order": "parallel spins", "energy_meV_per_magnetic_atom": 0}, {"order": "spins opposed in none of the Mo–Mo pairs at 4.75 Å, none at 5.02 Å and all at 5.06 Å", "energy_meV_per_magnetic_atom": 5.0}, {"order": "spins opposed in all of the Mo–Mo pairs at 4.75 Å, none at 5.02 Å and none at 5.06 Å", "energy_meV_per_magnetic_atom": 18.9}, {"order": "spins opposed in all of the Mo–Mo pairs at 4.75 Å, all at 5.02 Å and none at 5.06 Å", "energy_meV_per_magnetic_atom": 19.4}]}, "structure": {"cell": {"a": 8.615, "c": 23.853}, "sites": [["Ba", "6b", 0, 0, 0], ["Mo", "12c", 0, 0, 0.1505], ["P", "18e", 0.286, 0, 0.25], ["O", "36f", 0.0259, 0.1953, 0.9054], ["O", "36f", 0.0485, 0.216, 0.1978]], "relaxed_in": "r²SCAN", "starting_structure": "a measured one from the Crystallography Open Database"}, "ground_state": {"method": "r²SCAN", "program": "dft", "energy_above_hull_meV_per_atom": 11}, "notes_on_the_results": {"notes": ["By their coarse meshes of k-points, the list's energies can be several meV off.", "Its volume ends 5% larger than in the measured structure from which it began, which is beyond the usual error.", "The magnetic order is undecided, since the lowest states are too close to rank with confidence. One of them has opposed spins and no net moment, and the values are for another.", "This is the lowest state found from 19 collinear starts. The list's distances and energies, per Mo, are from rougher runs with fewer k-points, on one structure close to the final one. With the two compared states relaxed and with the full k-points, the best other state (spins opposed in all of the pairs at 4.75 Å, half at 5.02 Å and none at 5.06 Å) lies 1.6 meV per Mo higher. The list leaves out further states, from +25 up.", "A distortion to a lower symmetry strains the crystal by up to 0.5% and shifts atoms by up to 0.04 Å, which is averaged out in the structure that is given. Before that averaging, Mo has 6 O at 2.02 to 2.08 Å.", "The ground state's Fermi level lies about 0.2 eV below a gap of about 1.6 eV, with 2 holes between them for every 36 atoms. It is a half-metal, with its gap in the minority spin."]}}